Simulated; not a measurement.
{"formula": "Mg2RhPt5", "space_group": "Pbam", "property": "Bader charges", "method": {"name": "r²SCAN, with Bader's analysis of the density", "program": "our DFT code", "known_error": "In our tests on over 100 crystals, our DFT code's and VASP's mean charges of an element differed by 0.01 e in the median, and by about 0.3 e at most, in perchlorates, where our DFT code's match a calculation with all the electrons."}, "notes": ["A Bader charge is not an oxidation state: in a salt it's usually smaller, and in an alloy it also counts how the atoms share the space.", "Our own script averages the atoms' charges, and gives any maximum of the density on a bond between two like atoms of a non-metal or metalloid to those atoms.", "Electrons between the atoms, as in an electride, count as an atom's unless the density has a maximum there.", "The values leave out spin–orbit coupling."], "values": {"mean_charges_e": {"Mg": 1.66, "Rh": -0.23, "Pt": -0.62}, "mean_basin_volumes_Å3": {"Mg": 4.9, "Rh": 16.3, "Pt": 18.8}}, "structure": {"cell": {"a": 5.544, "b": 11.092, "c": 3.906}, "sites": [["Mg", "4g", 0.2504, 0.1256, 0], ["Rh", "2b", 0, 0, 0.5], ["Pt", "2d", 0, 0.5, 0.5], ["Pt", "4g", 0.2481, 0.8776, 0], ["Pt", "4h", -0.0002, 0.7519, 0.5]], "relaxed_in": "r²SCAN", "starting_structure": "a calculated one from the Alexandria database"}, "ground_state": {"method": "r²SCAN", "program": "our DFT code", "energy_above_hull_meV_per_atom": 15, "magnetic_order": "none"}, "run_times": {"this_property": ["Our DFT code, r²SCAN single point with Bader charges (16 atoms, 378 k-points): 27 s on 16 vCPUs (Intel Xeon)."]}}